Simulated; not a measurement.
{"formula": "Li4ZnReO6", "space_group": "C2", "property": "magnetic ground state among collinear orders", "method": {"name": "r²SCAN", "program": "dft", "known_error": "On insulators without a U in our tests, it told rightly whether a magnet has a net moment or is an antiferromagnet in 124 of 135, missed measured ordered moments by 0.4 μB on average, and gave an order to 9 of 22 that really have none. Its competing phases and elements may have used any of our builds. Put on one zero, their energies agreed within 0.13 meV per atom in nine of ten, but about one magnetic run in fifty ended in another state."}, "notes": ["The moments are spins alone, and a site's is that within a sphere whose radius is about 0.4 of its atom's shortest bond. That holds only a third to three quarters of a 4d or 5d ion's spin.", "A label such as O3 counts that element's sites, in the structure's order.", "The values with spin–orbit coupling rest on a further run, with no atom moved and the spins started along c. All the others leave it out.", "The magnetic orders were compared without spin–orbit coupling, which is strong on Re, and can change which is lowest."], "caution": "Some of these results are doubtful; see the notes after them.", "values": {"magnetic_order": "antiferromagnetic", "kind_of_order_is_decided_in_this_method": true, "net_moment_μB_per_formula_unit": 0.0, "site_moments_μB": {"Re": [0.43, -0.43], "O3": [0.06, -0.06]}, "with_spin_orbit": {"sizes_of_spin_moments_μB": {"Re": 0.41}}, "without_it_on_the_same_k_points": {"sizes_of_spin_moments_μB": {"Re": 0.43}}, "list_of_orders": [{"order": "the ground state's order (spins opposed in all of the Re–Re pairs at 5.04 Å, none at 5.10 Å and none at 5.15 Å)", "energy_meV_per_magnetic_atom": -2.8}, {"order": "parallel spins", "energy_meV_per_magnetic_atom": 0}, {"order": "spins opposed in half of the Re–Re pairs at 5.04 Å, half at 5.10 Å and 1/4 at 5.15 Å", "energy_meV_per_magnetic_atom": 2.9}, {"order": "spins opposed in none of the Re–Re pairs at 5.04 Å, all at 5.10 Å and half at 5.15 Å", "energy_meV_per_magnetic_atom": 9.0}]}, "structure": {"cell": {"a": 5.097, "b": 8.951, "c": 5.043, "beta": 109.4}, "sites": [["Li", "2a", 0, 0, 0], ["Li", "2a", 0, 0.314, 0], ["Li", "2a", 0, 0.6767, 0], ["Li", "2b", 0, 0.17, 0.5], ["Zn", "2b", 0, 0.8265, 0.5], ["Re", "2b", 0, 0.4985, 0.5], ["O", "4c", 0.2273, 0.4973, 0.2757], ["O", "4c", 0.2306, 0.6542, 0.7383], ["O", "4c", 0.2357, 0.3439, 0.7382]], "relaxed_in": "r²SCAN", "starting_structure": "a calculated one from the Open Quantum Materials Database"}, "ground_state": {"method": "r²SCAN", "program": "dft", "energy_above_hull_meV_per_atom": 56}, "notes_on_the_results": {"notes": ["By their coarse meshes of k-points, the list's energies can be several meV off.", "Spins are opposed in all of the Re–Re pairs at 5.04 Å and in none at 5.10 Å. The spins form alternating (001) layers, 4.8 Å apart.", "This is the lowest state found from eight collinear starts. The list's distances and energies, per Re, are from rougher runs with fewer k-points, on the structure relaxed from parallel spins. With the full k-points, and relaxed only where that promised a gain, this state lies 2.8 meV per Re below parallel spins. Relaxing this order promised next to no gain, so its structure is the one to which the parallel start relaxed. The list leaves out further states, from +12.5 up.", "Without a U, the gap in r²SCAN of a compound with moments on an open d shell can be several times too narrow."]}}